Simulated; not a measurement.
{"formula": "GdPd3", "space_group": "Pm-3m", "property": "relaxed structure and ground state", "method": {"name": "r²SCAN0", "program": "dft", "in_general": "The crystal is relaxed with density functional theory in a plane-wave PAW code, using r²SCAN0, a hybrid of r²SCAN with a quarter of exact exchange, with spin. DFT starts from a learned potential's guess (PET-MAD or PET-OMat) where that lies near the starting structure, and from the starting structure too where the guess goes far. A few collinear magnetic orders are tried wherever a moment survives, and the relaxation keeps the starting symmetry unless such an order lowers it. All this is at 0 K, for perfectly ordered crystals, without zero-point energy, spin–orbit coupling, a Hubbard U or long-range dispersion forces. Here r²SCAN relaxes each crystal first and searches its magnetic orders. r²SCAN0 then relaxes it again on a coarser k-mesh, and its energy is corrected to the usual mesh by the change that r²SCAN shows between the two. In HSE06, where we tested it, that leaves an error of about 2 meV per atom in an insulator, and up to 20 in a metal. Where both functionals give a crystal no moments and a gap of over 0.15 eV, and r²SCAN shows that the coarser mesh displaces its structure, that is corrected in the same way."}, "notes": ["r²SCAN0 began from r²SCAN's result, and ran on a coarser k-mesh. Its energy is corrected to the usual mesh by the change that r²SCAN shows between the two, which in a metal leaves it uncertain by 5 to 20 meV per atom."], "values": {"volume_Å3_per_atom": 17.3, "density_g_per_cm3": 11.44, "formation_energy_eV_per_atom": -1.006, "band_gap_eV": 0.0, "magnetic_order": "ferromagnetic", "net_spin_moment_μB_per_formula_unit": 7.08, "largest_atomic_spin_moment_μB": 7.05}, "structure": {"cell": {"a": 4.105}, "sites": [["Gd", "1a", 0, 0, 0], ["Pd", "3c", 0, 0.5, 0.5]], "relaxed_in": "r²SCAN0", "starting_structure": "a measured one from the Crystallography Open Database", "before_relaxation": {"space_group": "Pm-3m", "cell": {"a": 4.08}, "sites": [["Gd", "1a", 0, 0, 0], ["Pd", "3c", 0, 0.5, 0.5]]}}, "measured": ["Measured at an unlisted temperature: a = 4.080 Å (Pramana, Journal of Physics 22, 329, 1984; COD 1522422). The relaxed volume is 1.9% larger."], "notes_on_the_results": {"notes": ["Relaxed GdPd₃: space group Pm-3m, 4 atoms in the primitive cell, 17.30 Å³ per atom, 11.44 g/cm³", "Neighbours: Gd has 12 Pd at 2.90 Å [cuboctahedron]. Pd has 4 Gd at 2.90 Å and 8 Pd at 2.90 Å [cuboctahedron].", "Formation energy: −1.006 eV per atom, from hcp Gd (space group P6_3/mmc, antiferromagnetic in the lowest state that our search found in r²SCAN0, unlike the real metal) and fcc Pd (space group Fm-3m, ferromagnetic in the lowest state that our search found in r²SCAN0, unlike the real metal).", "Magnetism: undecided, since r²SCAN0 can't rank its best parallel and opposed orders. The results here are for the one that is ferromagnetic, with a net moment of 7.08 μB per formula unit (μ₀M = 1.192 T). The moments within atomic spheres, whose radii are about 0.4 of each atom's shortest bond and so grow with it, are Gd 7.05, Pd −0.03 μB. r²SCAN searched the magnetic orders from four collinear starts, and its best with opposed spins was then relaxed in r²SCAN0 too. In r²SCAN0 that lies 8.6 meV per Gd above parallel spins, give or take 80 on these k-meshes, which is too little to rank them. In r²SCAN itself, the best order with opposed spins lies 0.5 meV per Gd below parallel spins.", "r²SCAN had relaxed the crystal to 17.42 Å³ per atom.", "Band gap (r²SCAN0): none, so it is a metal."]}, "run_times": {"this_calculation": ["r²SCAN single point, 10 runs (spin-polarised): from 4 s (4 atoms, 500 k-points, light settings) to 23 s (8 atoms, 648 k-points) on 4 vCPUs (AMD EPYC), summing to 99 s.", "r²SCAN single point (8 atoms, 1,728 k-points, spin-polarised): 31 s on 16 vCPUs (Intel Xeon).", "r²SCAN relaxation (4 atoms, 9×9×9 k-mesh, spin-polarised, 5 steps): 9 s on 4 vCPUs (AMD EPYC).", "r²SCAN relaxation (4 atoms, 3,456 k-points, spin-polarised, 5 steps): 8 s on 16 vCPUs (AMD EPYC).", "r²SCAN0 single point, 2 runs (8 atoms, 250 k-points, spin-polarised): 2.2 to 2.9 min each on 32 vCPUs (AMD EPYC).", "r²SCAN0 single point, 2 runs (4 atoms, 500 k-points, spin-polarised): 61 to 84 s each on 16 vCPUs (Intel Xeon).", "PBEsol+U single point, 4 runs (spin-polarised): from 3 s to 8 s (both of those: 8 atoms, 16 k-points) on 4 vCPUs (AMD EPYC), summing to 20 s.", "PBEsol+U search for the lowest filling of the orbitals, 2 runs (spin-polarised, light settings): 3 s (4 atoms, 32 k-points) and 6 s (8 atoms, 16 k-points) on 4 vCPUs (AMD EPYC).", "r²SCAN0 relaxation (4 atoms, 500 k-points, spin-polarised, 4 steps): 2.3 min on 16 vCPUs (AMD EPYC).", "r²SCAN0 relaxation (8 atoms, 250 k-points, spin-polarised, 4 steps): 6.8 min on 32 vCPUs (AMD EPYC).", "Together these used 8.0 vCPU-hours."]}}